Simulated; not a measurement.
{"formula": "Bi3SbTe6", "space_group": "R-3m", "property": "a dopant's or impurity's charge states, levels and formation energy", "of": {"defect": "interstitial Na"}, "series": ["Guests between the atoms in Bi3SbTe6 (R-3m)", "Na between the atoms in different crystals"], "results": {"r²SCAN+rVV10": {"method": {"name": "r²SCAN+rVV10 supercell at one k-point, searched from several starting structures in PBEsol, corrected for its size, and set against HSE06's band edges, with the energies of the states that are stable or nearly so from a larger supercell of 120 atoms at four k-points", "program": "VASP 6.6.1 for the supercells and the alignment of the band edges, and our DFT code for the host's permittivities, gap in HSE06 and competing phases, with our own scripts for the search, the relaxations and the size correction", "known_error": "As it's run here, against 10 measured levels of interstitials (all in Si or Ge), this method was 0.08 eV off on average, or 7% of the gap (18% at worst), where guessing mid-gap is 27% off. Any that it didn't find in the gap (2) count as at its edge. That passed our mark. For impurities of all sorts it missed our pass mark in Ge, since it lacked over a fifth of the levels and it often mistook the change from one guest to another: 29 levels were 24% of the gap off on average, and mostly too high. The tests of the method as it's run here weren't blind: the calculation, and our rules for which values count, were refined after results on those cases had been seen, though nothing was fitted to them. Formation energies were checked only for 8 interstitial 3d metals in Si, and were 0.43 eV (16%) from measured ones on average, and mostly too low.", "formation_energies": "They are VASP's, all shifted by under 0.01 eV, which is our DFT code's difference from it on single points at a charge of +1, each with its own elements. That is because VASP's PAW files here are lighter."}, "values": {"host_band_gap_in_HSE06_eV": 0.7, "stable_charges": [1, 0], "transition_levels": [{"charges": "+1/0", "rests_on": "a hydrogen-like model with r²SCAN's band mass", "above_valence_band_eV": 0.7, "below_conduction_band_eV": 0.0, "kind": "shallow donor"}], "formation_energy_with_fermi_level_at_valence_band_top_eV": {"+1": 0.25, "0": 0.95}, "formation_energy_with_fermi_level_in_mid_gap_eV": 0.6, "growth_for_these_energies": {"favours_the_defect": "most", "chemical_potentials_from_elements_at_0_K_eV": {"Na": -1.78}, "in_equilibrium_with": ["elemental Sb", "solid Sb₂Te₃ from the Materials Project", "solid Bi₂Te₃ from the Materials Project", "solid NaBiTe₂ from the Materials Project"]}}, "bader_charges": {"method": "Bader's partition of r²SCAN+rVV10's density in our DFT code, on VASP's structures and spins, in units of e. They are usually much smaller than formal charges.", "by_the_cell's_charge": {"+1": {"guest": 0.82, "nearest_neighbours": [{"element": "Bi", "count": 2, "mean_charge": 0.73, "in_the_perfect_crystal": 0.75}, {"element": "Te", "count": 6, "mean_charge": -0.51, "in_the_perfect_crystal": -0.4}]}}}, "second_code": {"method": "Our DFT code repeated the stable states in r²SCAN+rVV10 as single points on VASP's structures and spins, with its own PAW files and its own energies of the elements. It then searched each for a lower electronic state, with the spin free and the atoms held. The structures, the band edges, any change in a larger supercell and any hydrogen-like estimate are taken from the first calculation, so those aren't checked.", "formation_energy_from_the_elements_in_mid_gap": {"VASP_eV": -1.19, "dft_eV": -1.18, "difference_as_percent": 0.3}, "search_by_charge": {"+1": "It found no state more than 0.05 eV lower."}}}, "HSE06": {"method": {"name": "HSE06 supercell at one k-point, with the atoms relaxed from where r²SCAN+rVV10 left them after a search in PBEsol, and corrected for its size, with r²SCAN+rVV10's changes of energy in a larger supercell of 120 atoms at four k-points", "program": "Our DFT code, after the semilocal runs in VASP 6.6.1, with our own scripts for the search, the relaxations and the size correction", "known_error": "As it's run here, against 9 measured levels of interstitials (all in Si or Ge), this method was 0.13 eV off on average, or 12% of the gap (28% at worst), where guessing mid-gap is 26% off. Any that it didn't find in the gap (2) count as at its edge. That missed our pass mark, since it lacked over a fifth of the levels. It gave no value for 1 more. For impurities of all sorts it missed our pass mark in Ge, since it lacked over a fifth of the levels and it often mistook the change from one guest to another: 30 levels were 24% of the gap off on average, and mostly too high. The tests of the method as it's run here weren't blind: the calculation, and our rules for which values count, were refined after results on those cases had been seen, though nothing was fitted to them."}, "values": {"host_band_gap_eV": 0.72, "stable_charges": [1, 0], "transition_levels": [{"charges": "+1/0", "rests_on": "a hydrogen-like model with r²SCAN's band mass", "above_valence_band_eV": 0.72, "below_conduction_band_eV": 0.0, "kind": "shallow donor"}]}}, "DD-RSH-CAM": {"method": {"name": "DD-RSH-CAM supercell at one k-point, with the atoms relaxed from where r²SCAN+rVV10 left them after a search in PBEsol, and corrected for its size, with r²SCAN+rVV10's changes of energy in a larger supercell of 120 atoms at four k-points", "program": "Our DFT code, after the semilocal runs in VASP 6.6.1, with our own scripts for the search, the relaxations and the size correction", "known_error": "As it's run here, against 9 measured levels of interstitials (all in Si or Ge), this method was 0.23 eV off on average, or 20% of the gap (54% at worst), and mostly too high, where guessing mid-gap is 26% off. Any that it didn't find in the gap (2) count as at its edge. That missed our pass mark, since it lacked over a fifth of the levels. It gave no value for 1 more. For impurities of all sorts it missed our pass mark in Ge, since it lacked over a fifth of the levels and it often mistook the change from one guest to another: 30 levels were 23% of the gap off on average, and mostly too high. The tests of the method as it's run here weren't blind: the calculation, and our rules for which values count, were refined after results on those cases had been seen, though nothing was fitted to them."}, "values": {"host_band_gap_eV": 0.56, "stable_charges": [1, 0], "transition_levels": [{"charges": "+1/0", "rests_on": "a hydrogen-like model with r²SCAN's band mass", "above_valence_band_eV": 0.56, "below_conduction_band_eV": 0.0, "kind": "shallow donor"}]}}}, "agreement": "The functionals r²SCAN+rVV10, HSE06 and DD-RSH-CAM agree that this defect can turn positive (a donor level), and that it is stable at a charge of +1 and 0. A level counts here however deep it is, and needn't dope the crystal. The one level that can be compared is (+1/0): r²SCAN+rVV10, HSE06 and DD-RSH-CAM make it shallow by the same hydrogen-like model, and differ by under 1% of the gap. These results aren't independent: the hybrids start from r²SCAN+rVV10's structures and spins, or from each other's, and try no other charge, and r²SCAN+rVV10 takes HSE06's band edges.", "formation_energy_from_the_elements_in_mid_gap": {"about": "The guest comes from its element at 0 K, and any atom that it replaces returns to its own, so no compound limits their chemical potentials. The Fermi level is in the middle of HSE06's gap, and each method has its own lowest charge there. The elements have r²SCAN's structures and magnetic orders in each method, but for weak moments and moves worth under 0.05 eV, and any change that r²SCAN found in a larger supercell is added in each. Unless it's noted otherwise, the r²SCAN and rev-vdW-DF2 values are VASP's, shifted by our DFT code's difference from it on single points in r²SCAN. The HSE06 value comes from the same code and supercells as its levels, with no dispersion forces. The rev-vdW-DF2 value comes from single points in VASP on r²SCAN's structures and spins, at each charge within 0.5 eV of the lowest in r²SCAN. HSE06's and rev-vdW-DF2's formation energies haven't been checked against measurements.", "r²SCAN+rVV10": {"program": "VASP, shifted towards our DFT code", "charge": 1, "energy_eV": -1.18}, "HSE06": {"program": "our DFT code", "charge": 1, "energy_eV": -1.04, "by_charge_with_fermi_level_at_valence_band_top_eV": {"+1": -1.4}}, "rev-vdW-DF2": {"program": "VASP, shifted towards our DFT code", "charge": 1, "energy_eV": -0.87}, "agreement": {"on_the_sign": "they agree", "spread_eV": 0.31, "spread_as_percent_of_the_mean_size": 30}}, "explaining_quantities": {"about": "These are for the first supercell, and the charges that came out stable, except those whose energy is only an estimate. Each functional relaxes from the last one's structure, and stops once it's predicted to gain under 8 meV more (16 in r²SCAN, after its first step), so distances may be a few hundredths of an Å off its own minimum, or still the last one's. One k-point can split bonds that should be equal, by as much as 6% for a soft centre in a narrow gap, and so a splitting of that size doesn't show a real distortion. A guest's move off its site may be false too. Orbitals are Kohn–Sham ones at the supercell's one k-point, which misses the band edges, and count from that functional's own valence-band top with no correction for the cell's charge, so they aren't transition levels. The nearest atoms needn't all be bonded.", "host_band_edges_on_r²SCAN+rVV10's_structure_with_the_mean_potentials_aligned": {"r²SCAN+rVV10": {"valence_band_top_eV": 0.0, "conduction_band_bottom_eV": 0.53}, "HSE06": {"valence_band_top_eV": -0.16, "conduction_band_bottom_eV": 0.54}}, "host_static_permittivity_in_r²SCAN_principal_values": [25.4, 127.7, 127.7], "r²SCAN+rVV10": {"moments_and_shares": "within VASP's atomic spheres", "by_charge": {"+1": {"no_atom_moved_in_this_functional": true, "nearest_atoms_Å": {"Te": [3.01, 3.02, 3.04, 3.06, 3.06, 3.09], "Bi": [3.34, 3.36]}, "largest_move_of_a_host_atom_Å": 0.19, "the_cell's_moment_μB": 0, "highest_filled_orbital": {"eV": -0.4, "percent_on_the_guest": 0}, "lowest_empty_orbital": {"eV": 0.97, "percent_on_the_guest": 0}}}}, "HSE06": {"moments_and_shares": "Hirshfeld's and Voronoi's, in our DFT code", "by_charge": {"+1": {"nearest_atoms_Å": {"Te": [3.02, 3.02, 3.05, 3.06, 3.07, 3.09], "Bi": [3.36, 3.38]}, "largest_move_of_a_host_atom_Å": 0.2, "the_cell's_moment_μB": 0, "highest_filled_orbital": {"eV": -0.37, "percent_on_the_guest": 1}, "lowest_empty_orbital": {"eV": 1.22, "percent_on_the_guest": 1}}}}, "DD-RSH-CAM": {"moments_and_shares": "Hirshfeld's and Voronoi's, in our DFT code", "by_charge": {"+1": {"nearest_atoms_Å": {"Te": [3.01, 3.01, 3.04, 3.05, 3.06, 3.08], "Bi": [3.35, 3.37]}, "largest_move_of_a_host_atom_Å": 0.2, "the_cell's_moment_μB": 0, "highest_filled_orbital": {"eV": -0.41, "percent_on_the_guest": 1}, "lowest_empty_orbital": {"eV": 1.07, "percent_on_the_guest": 1}}}}}, "structure": {"host": {"relaxed_in": "r²SCAN+rVV10", "relaxed_by": "our DFT code", "cell": {"a": 8.738, "c": 31.27}, "sites": [["Bi", "18h", 0.1658, 0.8342, 0.7317], ["Sb", "6c", 0, 0, 0.3973], ["Te", "3a", 0, 0, 0], ["Te", "6c", 0, 0, 0.2124], ["Te", "9e", 0.5, 0, 0], ["Te", "18h", 0.162, 0.838, 0.5479]], "starting_structure": "an ordered model of a disordered alloy, made by putting other elements into a structure from the Materials Project or the Crystallography Open Database and relaxing it with the learned potential PET-OMat"}, "defect_in_r²SCAN+rVV10": {"supercell_vectors_Å": [[-4.369, -2.523, -10.423], [8.738, 5.045, -10.423], [0.0, -15.135, 0.0]], "the_16_nearest_atoms_from_the_guest_by_charge_Å": {"+1": [["Te", 0.0, 2.58, 1.55], ["Te", -0.02, -2.61, -1.5], ["Te", -2.3, 1.23, -1.57], ["Te", 2.27, -1.27, 1.6], ["Te", 2.32, 1.26, -1.56], ["Te", -2.33, -1.29, 1.58], ["Bi", 0.02, -0.02, -3.34], ["Bi", -0.04, -0.02, 3.36], ["Te", 4.36, 2.45, 1.47], ["Te", 4.37, -2.47, -1.45], ["Te", -4.39, 2.44, 1.48], ["Te", -4.38, -2.48, -1.44], ["Te", 0.0, 5.1, -1.44], ["Te", -0.01, -5.14, 1.47], ["Bi", -2.21, 3.8, -3.18], ["Bi", 2.19, -3.81, -3.19]]}}}, "notes": {"on all the methods": ["Charges from +3 to −1 were calculated, in a supercell of 60 atoms whose images lie 11.6 Å apart. There, at one mean-value k-point, away from Γ, VASP relaxed 51 defect structures with PBEsol, and then, with r²SCAN+rVV10, the best at each charge that the defect held. A relaxation stops, often at its first step in the second functional, once it is predicted to gain under 4 meV more in the first or 8 meV in the second (16 after its first step), and that gain is counted. One that runs out of steps may have up to 50 meV left. The size correction (after Kumagai and Oba) uses a static permittivity of 25 to 128 by axis. Of the structures in PBEsol, 24 began from random places, at a charge of +1. An earlier best structure at each such charge was also relaxed further in PBEsol, towards a tolerance of 0.2 meV. Where PBEsol left other forms near the best there, the lowest few were relaxed in r²SCAN+rVV10 too. That stage found no clearly lower state that is counted.", "Only its likeliest places and some random ones were calculated, so a lower one may have been missed.", "A guest that takes a host atom's site, and leaves that atom between the others, can count as this defect too, but the search often misses such forms. The values aren't compared with those of the two as separate defects, which may cost less.", "Only the nearest neighbours are listed, so longer bonds may be left out.", "Every value leaves out spin–orbit coupling, which in r²SCAN+rVV10 narrows the host's gap by 0.46 eV (84%).", "The host was relaxed with its symmetry kept. On a coarser k-mesh that both codes took, VASP's gap with the supercell's PAW files differs from our DFT code's in HSE06 by −0.063 eV (−9.0%), and in DD-RSH-CAM by −0.051 eV (−9.0%). The conduction-band bottom is set by our DFT code's gap, so depths below it from VASP's cells would change by as much against VASP's own.", "DD-RSH-CAM's share of exact exchange comes from the electronic permittivity in r²SCAN, and wasn't made self-consistent. Fitted to the screening in the random-phase approximation on r²SCAN's bands, its inverse range is 1.16 Å⁻¹.", "Spin–orbit coupling closes the host's gap in r²SCAN, or nearly does, and may invert its bands, so that gap's change may understate how far the edges move.", "The search can still miss a lower structure. In 91 settled defects of a random sample, twelve further random starting structures at each charge that they held lowered the least energy at some Fermi level by over 0.1 eV in 11, in r²SCAN's first supercell. The median of those falls was 0.4 eV (17% of the gap), and the largest 1.9 eV. Counting unstable charges too, 27 of 424 states fell by over 0.1 eV. This record's search had one more round than was tested there, and how often that still misses a structure wasn't measured.", "To scale any error here, 0.1 eV is 14% of this crystal's gap in HSE06. The tests and other runs of ours that the methods' notes cite mostly used earlier builds of the programs."], "on r²SCAN+rVV10": ["Aligned by the mean electrostatic potential, HSE06's valence-band top lies 0.16 eV below r²SCAN+rVV10's, and its conduction-band bottom level with r²SCAN+rVV10's, whose gap is 0.53 eV with the supercell's settings. Unless it is said below, a deep level stays put while those edges move, so its depth changes by that edge's shift.", "With r²SCAN+rVV10, VASP also relaxed the states that are stable or nearly so in a larger supercell, of 120 atoms whose images lie 16.9 Å apart, and corrected them likewise. That changed their energies by −0.06 eV at +1. In that cell they and the perfect crystal were last relaxed with four k-points in place of one, which by itself changed their energies by up to 0.02 eV. The results include those changes, while the structures are the first cell's. Any other charge takes the change of the nearest one that was repeated. Counting from the valence-band top, the first cell alone gave (+1/0) shallow, under 0.01 eV from the conduction-band bottom by a hydrogen-like model.", "The level (+1/0) is shallow: no deeper state of its electron was found by a search that began in PBEsol, and a hydrogen-like model with a calculated band mass of 0.19 free-electron masses binds it by under 0.01 eV.", "At a charge of +1, it has 6 Te at 3.01 to 3.09 Å and 2 Bi at 3.35 Å.", "These energies put the crystal 1 meV per atom above its competing phases of other formulas, which is within the functional's error, so it is taken as level with them, which narrows the chemical potentials' range or fixes them. From its element at 0 K, whatever else that would form, it costs 1.78 eV less.", "The chemical potentials rest on energies at 0 K in r²SCAN+rVV10, by our DFT code, of the elements, the host and any competing phases, each relaxed within its symmetry and searched for lower magnetic states in small cells. Those phases were picked from lists of known and predicted crystals by earlier calculations and learned potentials' estimates, so one may have been missed. Unmeasured cells that seem to be only the host with a little of the guest weren't counted.", "The potentials depend on a compound of which our lists have no measured structure. If it isn't really so stable, the defect would usually cost less."], "on HSE06": ["Our DFT code then relaxed the perfect cell and two of the defect's structures in HSE06, on the same lattice but without dispersion forces. The perfect cell's atoms moved by up to 0.04 Å, which gained 0.05 eV, and the defect's structures were given the same moves beforehand. The valence-band top and the gap of 0.72 eV are HSE06's by our DFT code for the crystal's own cell, whose atoms were relaxed likewise, but on a k-mesh and with its symmetry kept. That widened the gap by 0.02 eV.", "At each structure's end our DFT code searched for a lower electronic state, with the net spin free. The atoms were held in that search, so it can miss a state that is lower only once they have moved. For the states that count it found none more than 0.03 eV lower.", "With r²SCAN+rVV10, VASP also relaxed the states that are stable or nearly so in a larger supercell, of 120 atoms whose images lie 16.9 Å apart, and corrected them likewise. That changed their energies by −0.06 eV at +1. In that cell they and the perfect crystal were last relaxed with four k-points in place of one, which by itself changed their energies by up to 0.02 eV. HSE06 wasn't run in that cell, and its energies at those charges are given the same changes. Any other charge takes the change of the nearest one that was repeated.", "As the Fermi level rises through the gap, the defect's charge goes from +1 to 0. (+1/0) is shallow: no deeper state of its electron was found, and a hydrogen-like model with a calculated band mass of 0.19 free-electron masses binds it by under 0.01 eV. No negative state was found to be stable in the gap.", "Counting from the valence-band top, the study from r²SCAN+rVV10's energies, in HSE06's gap of 0.70 eV on r²SCAN's structure, has (+1/0) shallow, under 0.01 eV from the conduction-band bottom by a hydrogen-like model.", "At a charge of +1, it has 6 Te at 3.02 to 3.09 Å and 2 Bi at 3.37 Å.", "In HSE06 some of the charge is in a band at a charge of 0, so that state is left out.", "The defect's own relaxation in HSE06 gained 0.01 eV at +1.", "These further numbers aren't settled. A state at a charge of 0 isn't counted, since some of the charge is in a band. If it is counted, then by HSE06's own states, at +1 and 0, (+1/0) lies 0.41 eV inside the conduction band. The energy of so spread an electron depends on the cell. At its one k-point, the perfect crystal's lowest empty level lies 0.51 eV above the conduction-band bottom, and the electron gains up to 0.06 eV by exchange with itself.", "A shallow level's depth isn't the hybrid's own, since the model takes the mass and permittivity that the study in r²SCAN used."], "on DD-RSH-CAM": ["Our DFT code then relaxed the perfect cell and two of the defect's structures in DD-RSH-CAM, on the same lattice but without dispersion forces. The perfect cell's atoms moved by up to 0.02 Å, which gained 0.01 eV, and the defect's structures were given the same moves beforehand. The valence-band top and the gap of 0.56 eV are DD-RSH-CAM's by our DFT code for the crystal's own cell, whose atoms were relaxed likewise, but on a k-mesh and with its symmetry kept. That hardly changed the gap. DD-RSH-CAM's share of exact exchange falls from 100% at short range to 4% at long range, which is the inverse of the crystal's electronic permittivity, and is half way between at 0.4 Å.", "At each structure's end our DFT code searched for a lower electronic state, with the net spin free. The atoms were held in that search, so it can miss a state that is lower only once they have moved. For the states that count it found none more than 0.03 eV lower.", "With r²SCAN+rVV10, VASP also relaxed the states that are stable or nearly so in a larger supercell, of 120 atoms whose images lie 16.9 Å apart, and corrected them likewise. That changed their energies by −0.06 eV at +1. In that cell they and the perfect crystal were last relaxed with four k-points in place of one, which by itself changed their energies by up to 0.02 eV. DD-RSH-CAM wasn't run in that cell, and its energies at those charges are given the same changes. Any other charge takes the change of the nearest one that was repeated.", "As the Fermi level rises through the gap, the defect's charge goes from +1 to 0. (+1/0) is shallow: no deeper state of its electron was found, and a hydrogen-like model with a calculated band mass of 0.19 free-electron masses binds it by under 0.01 eV. No negative state was found to be stable in the gap.", "Counting from the valence-band top, the study from r²SCAN+rVV10's energies, in HSE06's gap of 0.7 eV, has (+1/0) shallow, under 0.01 eV from the conduction-band bottom by a hydrogen-like model.", "At a charge of +1, it has 6 Te at 3.01 to 3.08 Å and 2 Bi at 3.36 Å.", "In DD-RSH-CAM some of the charge is in a band at a charge of 0, so that state is left out.", "The defect's own relaxation in DD-RSH-CAM gained 0.01 eV at +1.", "These further numbers aren't settled. A state at a charge of 0 isn't counted, since some of the charge is in a band. If it is counted, then by DD-RSH-CAM's own states, at +1 and 0, (+1/0) lies 0.42 eV inside the conduction band. The energy of so spread an electron depends on the cell. At its one k-point, the perfect crystal's lowest empty level lies 0.51 eV above the conduction-band bottom, and the electron gains up to 0.06 eV by exchange with itself.", "A shallow level's depth isn't the hybrid's own, since the model takes the mass and permittivity that the study in r²SCAN used."]}, "run_times": ["HSE06 single point, with a search for lower states, in our DFT code (60 atoms): 311 s on 8 vCPUs (AMD EPYC).", "HSE06 relaxation, with a search for lower states, in our DFT code, 3 runs (60 to 61 atoms): 367 to 519 s each on 8 vCPUs (AMD EPYC).", "HSE06 band edges of the host in our DFT code (20 atoms): 23 s on 16 vCPUs (AMD EPYC).", "HSE06 relaxation of the host's own cell in our DFT code (20 atoms): 63 s on 8 vCPUs (AMD EPYC).", "HSE06 band edges of the host in our DFT code (20 atoms): 155 s on 8 vCPUs (Intel Xeon).", "DD-RSH-CAM single point, with a search for lower states, in our DFT code (60 atoms): 458 s on 8 vCPUs (AMD EPYC).", "DD-RSH-CAM relaxation, with a search for lower states, in our DFT code, 3 runs (60 to 61 atoms): 243 to 821 s each on 8 vCPUs (AMD EPYC).", "DD-RSH-CAM band edges of the host in our DFT code (20 atoms): 44 s on 16 vCPUs (AMD EPYC).", "DD-RSH-CAM relaxation of the host's own cell in our DFT code (20 atoms): 223 s on 8 vCPUs (Intel Xeon).", "DD-RSH-CAM band edges of the host in our DFT code (20 atoms): 134 s on 8 vCPUs (Intel Xeon).", "HSE06 single point of a reference in our DFT code (1 atoms): 14 s on 8 vCPUs (AMD EPYC).", "r²SCAN+rVV10 single point, with a search for lower states, in our DFT code, 2 runs (60 to 61 atoms): 53 to 80 s each on 8 vCPUs (AMD EPYC, Intel Xeon).", "r²SCAN+rVV10 single point of a reference in our DFT code (1 atoms): 8 s on 8 vCPUs (Intel Xeon)."]}